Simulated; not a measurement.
{"material": "amorphous SiO₂/largely crystalline HfO₂ with an oxide layer of 50% Ga and 50% Po", "family": "dipole layers between amorphous silica and largely crystalline hafnia", "design": {"dopant": "Ga", "codopant": "Po", "share": 50}, "added_cations_1e14_per_cm2": {"Ga": 3.63, "Po": 3.63}, "method": "Learned potentials made this structure. NEP89 quenched the two films, and PET-MAD relaxed them, and then, with every mass set to 25 u, melted the middle of the stack at 5000 K, held it at 3200 K for 4.5 ps, cooled it to 1400 K in 9 ps and then to 100 K, and relaxed it. r²SCAN at 500 eV (PAW, Γ point, dipole correction) then relaxed it for up to 12 steps, towards 0.12 eV/Å. Atoms tagged 0 stayed where the potentials put them, and those tagged 2 moved as one body. The undoped stacks' and crystalline oxides' values were calculated beforehand in the DFT code, with the same PAW files. A threshold shift is the vacuum step of a blank, which is the same stack with a layer of HfO₂, less this stack's.", "check_against_measurements": "This method missed its check: for six elements, differences between mean shifts were 0.32 V off, where 0.25 was allowed and predicting no change gives 0.44. That supports a large change's direction, and not its size. The other quantities are unchecked. No measured shift was compared for Ga. No measured shift was compared for Po.", "limits": "There is no silicon channel, gate metal or fixed charge, and the layer was put at the interface by hand. The potentials have no explicit long-range electrostatics. PET-MAD's energies favour large dipoles more than r²SCAN's do, so it probably exaggerates differences between layers. The slab's free faces can set its gap. The melt's height is fixed by an assumed volume for each oxide, which the added thickness mostly repeats.", "note": "This is one small glass. Its step scatters from glass to glass by 0.6 to 1.2 V, depending on the layer, so only the mean of many is a prediction. A state's shares are as the DFT code divides it among the atoms, and another division would give other shares.", "zero_of_the_shifts": "The blank only adds HfO₂ to HfO₂, which should shift nothing, yet its vacuum step lies 0.26 ± 0.05 V from that of the stack with no layer, for an unknown cause. So the zero of these shifts is unsure by about that much, and those from the blank were mostly more negative than the measured ones.", "threshold_shift_of_all_cells_V": {"mean": -0.516, "standard_error": 0.066, "cells": 127, "mean_from_the_stack_with_no_layer": -0.252}, "r2SCAN": {"vacuum_step_hafnia_less_silica_eV": -0.925, "slab_gap_eV": 3.2, "highest_filled_state_shares": {"Si": 0.0, "O": 0.91, "Hf": 0.03, "Po": 0.05, "Ga": 0.01}, "lowest_empty_state_shares": {"Si": 0.01, "O": 0.44, "Hf": 0.02, "Po": 0.53, "Ga": 0.0}, "threshold_shift_V": -0.555, "largest_force_left_eV_per_angstrom": 0.081, "dopants": {"Ga": {"effective_coordination_number": 4.02, "oxygen_bond_angstrom": 1.843, "share_of_its_oxygens_on_Si": 0.44, "share_of_its_oxygens_on_Hf": 0.62}, "Po": {"effective_coordination_number": 3.6, "oxygen_bond_angstrom": 2.062, "share_of_its_oxygens_on_Si": 0.38, "share_of_its_oxygens_on_Hf": 0.46}}, "Si_O_Si_bridges": 38, "oxygens_on_one_Si": 21, "O_O_bonds": 0}, "structure_from_the_learned_potentials": {"cell_angstrom": [10.5, 10.5, 29.0], "elements": "Si O Si O O O O O O Si O O Si O O O Si O O O Si O O O Si O O O O O Si O Si Si Si Si Si Si O O O O O Si Si O O O Si O O Si O Si Si O O Si O Si O O O O Si O O O O O Si O O Hf O O O O O O O O Hf Hf O Hf O O Hf O O O O O O O O O Hf Hf Hf Hf Hf Hf Hf O Hf O O O O O Hf Hf Hf Hf O O O Hf O O O Hf O O O Hf O O O O O Hf Hf O O O O Hf O Hf O O O O Po O O Ga O O Po O Po O O Ga O O O O Po Ga O Ga", "tags": "0010100110000100011111110000010100001110001101101101011001100100011011102112212211121121212121122212121112211112112122112222112222121221121212211111111111111111111111", "positions_angstrom": [[4.132, 8.754, 5.827], [2.688, 8.373, 5.125], [1.718, 0.788, 12.192], [7.721, 10.191, 6.188], [1.193, 7.47, 12.209], [3.812, 10.216, 6.434], [1.936, 1.716, 5.945], [4.482, 2.005, 10.384], [5.031, 9.931, 10.392], [5.612, 3.394, 6.538], [0.353, 2.418, 8.035], [10.269, 0.332, 6.541], [8.254, 7.881, 8.362], [9.567, 2.971, 10.187], [8.756, 3.938, 7.797], [3.432, 5.638, 8.245], [9.342, 2.672, 8.628], [1.196, 4.239, 11.636], [3.556, 8.619, 12.2], [6.11, 5.636, 9.436], [4.388, 8.534, 10.84], [4.171, 5.173, 15.708], [0.339, 1.672, 12.08], [1.718, 5.89, 9.887], [0.407, 1.832, 6.496], [3.043, 1.366, 8.214], [9.001, 9.326, 8.345], [4.945, 4.82, 6.115], [0.233, 7.231, 5.446], [1.453, 9.902, 12.992], [9.237, 6.753, 5.885], [3.426, 7.946, 9.667], [8.638, 3.799, 6.17], [2.546, 6.866, 8.87], [3.883, 5.871, 6.69], [1.753, 7.31, 5.972], [2.202, 8.45, 13.064], [10.432, 3.143, 11.59], [5.876, 0.23, 13.164], [9.83, 2.774, 5.669], [2.514, 5.866, 5.795], [5.71, 3.415, 8.143], [1.605, 3.262, 14.993], [0.68, 4.498, 15.352], [7.04, 8.724, 5.969], [9.053, 8.043, 13.398], [2.847, 1.663, 12.895], [8.46, 1.379, 8.15], [5.468, 4.132, 9.637], [2.164, 3.052, 9.761], [4.424, 7.41, 6.715], [8.74, 10.332, 19.976], [5.634, 8.903, 5.164], [6.753, 6.575, 10.572], [2.381, 4.48, 10.454], [9.16, 6.843, 7.508], [8.917, 5.226, 5.457], [3.0, 1.662, 9.776], [7.979, 7.406, 9.868], [3.354, 1.25, 6.646], [6.888, 8.104, 7.49], [2.408, 8.658, 16.999], [7.098, 3.296, 5.873], [4.581, 2.198, 6.134], [8.854, 0.055, 7.3], [2.211, 0.54, 10.636], [2.609, 7.777, 14.458], [1.863, 7.658, 7.592], [9.609, 5.448, 18.193], [5.64, 7.554, 11.18], [3.068, 10.146, 16.896], [8.114, 7.74, 5.222], [8.992, 1.594, 23.821], [6.215, 8.636, 17.668], [8.06, 1.43, 20.222], [6.183, 1.591, 23.871], [8.992, 5.096, 23.818], [0.334, 7.164, 19.33], [1.253, 3.342, 22.059], [3.748, 8.592, 23.822], [0.094, 3.445, 19.496], [10.2, 1.432, 17.249], [6.676, 1.542, 14.596], [10.287, 10.34, 23.448], [4.043, 4.561, 10.505], [1.164, 5.196, 18.567], [3.743, 1.598, 23.817], [4.975, 5.062, 19.719], [7.62, 1.593, 22.348], [6.802, 0.933, 16.594], [3.784, 6.842, 21.862], [1.37, 5.449, 16.51], [8.998, 8.594, 23.822], [2.298, 3.357, 18.241], [7.985, 5.084, 20.297], [3.74, 5.096, 23.822], [6.182, 5.092, 23.872], [3.778, 3.349, 21.862], [4.003, 6.737, 19.783], [5.037, 6.843, 23.448], [0.959, 1.84, 18.682], [2.371, 5.094, 22.346], [3.894, 3.356, 19.604], [8.792, 6.783, 19.585], [0.914, 8.874, 18.493], [6.503, 3.343, 22.058], [10.29, 6.843, 23.443], [2.445, 5.091, 20.25], [2.232, 0.18, 18.264], [5.109, 1.465, 19.831], [7.926, 6.019, 14.812], [9.029, 3.342, 21.864], [3.197, 6.795, 16.119], [8.877, 0.11, 16.529], [7.62, 5.093, 22.348], [3.823, 10.316, 19.734], [9.032, 10.341, 21.864], [0.933, 5.093, 23.869], [5.087, 8.515, 19.478], [6.583, 1.692, 18.406], [0.932, 1.592, 23.875], [6.189, 8.594, 23.873], [6.506, 10.342, 22.056], [5.032, 3.343, 23.446], [8.496, 0.736, 14.703], [10.087, 9.086, 17.109], [6.508, 6.844, 22.061], [5.04, 10.341, 23.446], [1.256, 10.343, 22.06], [3.782, 10.34, 21.865], [2.538, 8.707, 20.163], [9.032, 6.844, 21.862], [2.857, 6.465, 18.184], [2.375, 8.594, 22.348], [2.369, 1.593, 22.348], [5.068, 3.034, 17.875], [10.335, 10.446, 19.532], [1.259, 6.845, 22.054], [8.268, 8.746, 20.289], [10.283, 3.342, 23.448], [7.908, 3.17, 18.286], [7.624, 8.593, 22.349], [0.939, 8.591, 23.871], [7.804, 10.307, 18.477], [4.545, 10.227, 17.632], [7.35, 7.147, 18.272], [6.091, 1.023, 11.292], [2.533, 1.591, 20.245], [4.657, 2.255, 15.058], [5.029, 3.684, 16.129], [7.519, 8.858, 15.978], [6.856, 3.487, 15.598], [7.215, 7.793, 14.271], [9.319, 3.9, 12.501], [10.058, 6.361, 12.601], [0.515, 5.64, 14.186], [5.002, 7.688, 16.499], [7.533, 3.977, 12.008], [9.691, 3.978, 15.815], [6.635, 3.384, 10.494], [7.392, 5.808, 11.859], [6.737, 2.625, 12.884], [8.081, 4.834, 16.687], [2.889, 2.003, 14.663], [2.663, 0.46, 15.631], [8.823, 3.469, 19.895]]}, "structure_after_r2SCAN": {"cell_angstrom": [10.5, 10.5, 29.0], "elements": "Si O Si O O O O O O Si O O Si O O O Si O O O Si O O O Si O O O O O Si O Si Si Si Si Si Si O O O O O Si Si O O O Si O O Si O Si Si O O Si O Si O O O O Si O O O O O Si O O Hf O O O O O O O O Hf Hf O Hf O O Hf O O O O O O O O O Hf Hf Hf Hf Hf Hf Hf O Hf O O O O O Hf Hf Hf Hf O O O Hf O O O Hf O O O Hf O O O O O Hf Hf O O O O Hf O Hf O O O O Po O O Ga O O Po O Po O O Ga O O O O Po Ga O Ga", "tags": "0010100110000100011111110000010100001110001101101101011001100100011011102112212211121121212121122212121112211112112122112222112222121221121212211111111111111111111111", "positions_angstrom": [[4.132, 8.754, 5.827], [2.688, 8.373, 5.125], [1.595, 0.902, 12.196], [7.721, 10.191, 6.188], [0.951, 7.599, 12.214], [3.812, 10.216, 6.434], [1.936, 1.716, 5.945], [4.384, 2.057, 10.432], [4.886, 9.99, 10.528], [5.612, 3.394, 6.538], [0.353, 2.418, 8.035], [10.269, 0.332, 6.541], [8.254, 7.881, 8.362], [9.546, 3.017, 10.176], [8.756, 3.938, 7.797], [3.432, 5.638, 8.245], [9.342, 2.672, 8.628], [1.183, 4.236, 11.632], [3.422, 8.514, 12.234], [6.069, 5.671, 9.429], [4.292, 8.546, 10.889], [3.783, 5.374, 15.861], [0.187, 1.738, 12.113], [1.707, 5.927, 9.903], [0.407, 1.832, 6.496], [3.043, 1.366, 8.214], [9.001, 9.326, 8.345], [4.945, 4.82, 6.115], [0.233, 7.231, 5.446], [1.377, 10.002, 12.964], [9.237, 6.753, 5.885], [3.416, 7.961, 9.656], [8.638, 3.799, 6.17], [2.546, 6.866, 8.87], [3.883, 5.871, 6.69], [1.753, 7.31, 5.972], [2.023, 8.511, 13.06], [10.365, 3.228, 11.597], [5.527, 0.405, 13.292], [9.83, 2.774, 5.669], [2.514, 5.866, 5.795], [5.71, 3.415, 8.143], [1.233, 3.449, 14.993], [0.309, 4.673, 15.409], [7.04, 8.724, 5.969], [8.784, 8.184, 13.475], [2.669, 1.818, 12.933], [8.46, 1.379, 8.15], [5.438, 4.16, 9.629], [2.152, 3.146, 9.655], [4.424, 7.41, 6.715], [8.3, 10.534, 20.083], [5.634, 8.903, 5.164], [6.69, 6.621, 10.568], [2.356, 4.511, 10.464], [9.16, 6.843, 7.508], [8.917, 5.226, 5.457], [2.929, 1.73, 9.758], [7.945, 7.428, 9.875], [3.354, 1.25, 6.646], [6.888, 8.104, 7.49], [2.011, 8.893, 17.06], [7.098, 3.296, 5.873], [4.581, 2.198, 6.134], [8.854, 0.055, 7.3], [2.093, 0.664, 10.643], [2.312, 7.895, 14.502], [1.863, 7.658, 7.592], [9.195, 5.641, 18.307], [5.601, 7.622, 11.185], [2.686, 10.376, 16.988], [8.114, 7.74, 5.222], [8.524, 1.807, 23.924], [5.811, 8.816, 17.795], [7.599, 1.618, 20.315], [5.715, 1.804, 23.974], [8.525, 5.309, 23.921], [-0.125, 7.408, 19.428], [0.785, 3.555, 22.162], [3.28, 8.805, 23.925], [-0.358, 3.636, 19.605], [9.781, 1.656, 17.351], [6.314, 1.788, 14.704], [9.819, 10.554, 23.55], [4.022, 4.594, 10.522], [0.734, 5.394, 18.652], [3.275, 1.812, 23.92], [4.5, 5.284, 19.812], [7.152, 1.806, 22.451], [6.436, 1.205, 16.689], [3.316, 7.054, 21.965], [0.967, 5.61, 16.59], [8.531, 8.807, 23.924], [1.86, 3.562, 18.351], [7.538, 5.3, 20.39], [3.272, 5.309, 23.925], [5.714, 5.305, 23.975], [3.31, 3.562, 21.965], [3.526, 6.959, 19.894], [4.569, 7.056, 23.551], [0.523, 2.041, 18.805], [1.904, 5.307, 22.449], [3.45, 3.566, 19.712], [8.362, 6.999, 19.697], [0.508, 9.079, 18.569], [6.035, 3.556, 22.161], [9.822, 7.056, 23.546], [1.978, 5.31, 20.345], [1.827, 0.407, 18.339], [4.659, 1.677, 19.948], [7.456, 6.289, 14.981], [8.561, 3.554, 21.967], [2.811, 7.0, 16.232], [8.477, 0.327, 16.634], [7.152, 5.306, 22.45], [3.385, 10.534, 19.844], [8.564, 10.554, 21.967], [0.465, 5.306, 23.972], [4.65, 8.702, 19.58], [6.148, 1.89, 18.522], [0.465, 1.805, 23.978], [5.721, 8.807, 23.976], [6.038, 10.555, 22.159], [4.564, 3.556, 23.548], [8.105, 0.9, 14.791], [9.671, 9.287, 17.202], [6.04, 7.057, 22.164], [4.572, 10.554, 23.549], [0.788, 10.556, 22.162], [3.315, 10.552, 21.968], [2.093, 8.93, 20.251], [8.565, 7.057, 21.964], [2.375, 6.716, 18.287], [1.907, 8.807, 22.451], [1.901, 1.806, 22.451], [4.643, 3.231, 17.979], [9.895, 10.646, 19.631], [0.791, 7.058, 22.157], [7.8, 8.956, 20.382], [9.815, 3.554, 23.551], [7.456, 3.391, 18.394], [7.156, 8.806, 22.452], [0.471, 8.804, 23.974], [7.363, 10.501, 18.568], [4.16, 10.449, 17.742], [6.944, 7.307, 18.343], [5.897, 1.084, 11.435], [2.075, 1.789, 20.345], [4.301, 2.497, 15.101], [4.649, 3.884, 16.238], [7.113, 9.075, 16.076], [6.472, 3.728, 15.686], [6.934, 8.055, 14.355], [9.24, 4.027, 12.455], [9.801, 6.559, 12.637], [0.152, 5.829, 14.247], [4.593, 7.891, 16.624], [7.444, 4.023, 12.01], [9.307, 4.19, 15.858], [6.586, 3.402, 10.497], [7.301, 5.854, 11.862], [6.585, 2.761, 12.944], [7.717, 5.019, 16.794], [2.542, 2.205, 14.698], [2.324, 0.692, 15.708], [8.375, 3.688, 20.004]]}, "run_times": ["melt and quench of 2 cells with the learned potential PET-MAD, 64 runs (166 atoms): 2,006 to 6,921 s each on 4 vCPUs (AMD EPYC, Intel Xeon).", "r²SCAN relaxation, 128 runs (166 atoms): 451 to 1,874 s each on 16 vCPUs (AMD EPYC, Intel Xeon).", "HSE06 single point, 4 runs (166 atoms): 658 to 1,834 s each on 16 vCPUs (AMD EPYC, Intel Xeon)."]}